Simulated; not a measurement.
{"formula": "Ca2NiIr3", "space_group": "R-3m", "property": "Bader charges", "method": {"name": "r²SCAN, with Bader's analysis of the density", "program": "our DFT code", "known_error": "In our tests on over 100 crystals, our DFT code's and VASP's mean charges of an element differed by 0.01 e in the median, and by about 0.3 e at most, in perchlorates, where our DFT code's match a calculation with all the electrons."}, "notes": ["A Bader charge is not an oxidation state: in a salt it's usually smaller, and in an alloy it also counts how the atoms share the space.", "Our own script averages the atoms' charges, and gives any maximum of the density on a bond between two like atoms of a non-metal or metalloid to those atoms.", "Electrons between the atoms, as in an electride, count as an atom's unless the density has a maximum there.", "The values leave out spin–orbit coupling."], "caution": "The crystal's structure or ground state is in some doubt; see the notes after the results.", "values": {"mean_charges_e": {"Ca": 1.35, "Ni": -0.12, "Ir": -0.86}, "mean_basin_volumes_Å3": {"Ca": 12.1, "Ni": 13.9, "Ir": 21.4}}, "structure": {"cell": {"a": 5.291, "c": 12.656}, "sites": [["Ca", "6c", 0, 0, 0.3759], ["Ni", "3a", 0, 0, 0], ["Ir", "9d", 0.5, 0, 0.5]], "relaxed_in": "r²SCAN", "starting_structure": "a calculated one from the Alexandria database"}, "ground_state": {"method": "r²SCAN", "program": "our DFT code", "energy_above_hull_meV_per_atom": 4, "magnetic_order": "ferromagnetic"}, "notes_on_the_results": {"notes": ["The remaining notes are on the crystal's structure and ground state.", "DFT often gives a metal weak moments that the real one lacks, so this one's may not be real.", "Spin–orbit coupling takes the ground state's density of states at the Fermi level from 0.56 to 0.71 per eV per atom.", "Spin–orbit coupling takes the ground state's largest spin moment from 0.24 to 0.09 μB."]}, "run_times": {"this_property": ["Our DFT code, r²SCAN single point with Bader charges (6 atoms, 1,024 k-points, spin-polarised): 66 s on 4 vCPUs (AMD EPYC)."]}}